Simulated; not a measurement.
{"film": "amorphous Ga–Zn oxide (Ga:Zn = 1:5)", "defect": "an oxygen vacancy", "method": "Plane-wave PAW DFT in VASP 6.6.1, with the potentials In_d, Ga_d_GW, Zn, O and H, at 450 eV, in a periodic amorphous cell of about 72 metal atoms, made self-consistent at the one k-point (¼, ¼, ¼). Each run begins with a rough one in PBEsol, which in a charged cell gives a BRMIX warning, as it starts from neutral atoms. Every run is a single point at a structure that r²SCAN relaxed in our DFT code, in a cell that a learned potential had quenched. A defect's structure is a minimum from a search about one site. It needn't be the lowest there, nor its charge the stable one. The cell has one defect for about 100 O, and a uniform background cancels any charge. Its O are matched to the perfect film's by the least movement, which also names any vacant site, and a distance from the defect is from the nearest of that site and its H. The O K edge is the absorption of X-rays by one O's 1s electron, in the dipole approximation, as the mean of three polarisations. The cell is made self-consistent, without spin, with a whole 1s electron or half of one taken from that O and from the cell, in the meta-GGA r²SCAN or LAK. With that density held, the empty levels are found at four special k-points. A line's energy is its level, plus the cost in total energy of the whole hole in the same functional, plus one constant for each method, which puts crystalline ZnO's highest peak at 537.6 eV, the median of seven published spectra, which span 1.1 eV. Lines are Gaussians, 1 eV wide at half height, and there are no vibrations or excitations of a second electron. Everything is for 528 to 548 eV. The edge is where the cross-section first reaches 0.25 Mb, the mean energy is weighted by it, and a peak is a maximum that stands out by 3% of the highest. An initial-state shift is the depth of r²SCAN's 1s level with no hole, less the mean in the perfect cell. For that, the levels of the half of the atoms that lie furthest from the defect are aligned with the perfect cell's. The O is the hydroxyl's, or at a vacancy the one within 4 Å whose level the vacancy changes most, up or down. It's compared with the O at the same site of the perfect film. A film's spectrum would be the mean over all its O. The initial-state shifts aren't corrected for the charged defect's periodic images or background. In, Ga and Zn count as bonded to O within 2.65, 2.35 and 2.5 Å, and to H within 2.45, 2.2 and 2.25, and H to O within 1.3.", "film's_making": "The film is modelled by 7 cubic, periodic and stoichiometric cells of 150 atoms, with no surface and no hydrogen of their own. A learned potential cooled each from a melt, at 30 K/ps from 1,900 to 700 K, at no pressure. Most compositions were cooled more slowly, but those like this one then tend to crystallise. 1 more of this film's cells was dropped for beginning to crystallise. r²SCAN relaxed the cells to zero pressure, though a cube keeps a shear stress of about 1 GPa, and aged them: it put a vacancy (neutral, and +2) or a proton at each O, or a hydride beside each metal atom, relaxed, undid that and relaxed again, and kept any form that was over 0.04 eV lower with no O–O or metal–metal bond. A wider search can still find lower ones. A sputtered or ALD film isn't made so, and its structure may differ.", "known_errors": "At three sites in r²SCAN with a whole hole, a 3×3×3 mesh in place of the four k-points changed the cross-section by 1% on average, and moved the edge and peaks by at most 0.1 eV, though a faint peak can come or go. No larger cell was tried, and no second code has repeated a spectrum.", "lab_check": "Six measured peaks of crystalline β-Ga₂O₃, In₂O₃ and Mg(OH)₂ were compared with our nearest ones. On the scale that we had fixed beforehand, from the highest peaks of ZnO and MgO, r²SCAN's with a whole hole were 1.0 eV off on average, or 30% of the peaks' spacing, which misses our bar of 15%. That matched different peaks of MgO, so after seeing the spectra we set the scale here on ZnO alone. On it the miss is 0.5 eV (15%) with a whole hole in either functional, which is no fresh test. Half a hole does as well on the oxides, but gives no separate first peak in the hydroxide. The heights weren't checked, and we found no measured spectrum of a film like these or of a defect.", "series": "O K edges: oxygen vacancies in amorphous Ga–Zn oxide (Ga:Zn = 1:5)", "cell": {"name": "cell 6, site 113", "atoms_with_no_defect": "Ga12 Zn60 O78", "side_Å": 12.24, "film's_density_g/cm³": 5.27}, "charge": "+2", "metals_about_the_vacant_site_in_the_perfect_film": "Zn4", "atoms_within_4_Å_of_the_defect_or_described_below,_by_their_numbers_in_this_cell,_xyz_in_Å": "the vacant site: 0.00 0.00 0.00; Zn 52: -2.06 0.49 0.19; O 110: -1.65 -1.33 -0.39; Zn 27: 0.62 1.00 -2.11; Zn 46: 0.67 2.18 1.11; Zn 40: -0.16 -2.53 0.15; O 123: -1.24 2.10 1.01; O 108: 0.62 2.43 -0.91; O 120: 0.76 -1.97 1.88; O 84: 1.07 -2.38 -1.37; Zn 58: -1.63 -0.97 -2.32; O 142: 2.20 1.34 1.89; O 93: -2.78 0.69 -1.66; O 126: 2.16 -0.09 -2.58; Zn 48: 2.48 -1.00 2.09; Zn 56: 2.79 -1.46 -1.29; O 97: -0.41 0.11 -3.48; O 86: 3.57 -0.94 0.45; Zn 33: -1.17 3.53 -0.35; O 94: -3.31 0.70 1.66; Zn 12: -0.48 -1.72 3.35", "O": "atom 110", "is": "the most changed O within 4 Å", "neighbours_(and_how_many_O_each_metal_has)": "Zn at 1.95 Å (4 O), Zn at 1.97 Å (4 O), Zn at 1.99 Å (4 O), Zn at 2.01 Å (4 O)", "from_the_defect_Å": 2.16, "in_the_perfect_film": "Zn at 1.91 Å (4 O), Zn at 1.92 Å (4 O), Zn at 1.99 Å (5 O), Zn at 2.05 Å (4 O)", "moved_from_there_Å": 0.51, "initial-state_shift_in_r²SCAN_eV": 0.35, "of_which_the_change_from_the_perfect_film_eV": 0.74, "absorption_in_the_perfect_film": {"cross-section_in_Mb_at_every_0.5_eV_from_528_eV": {"r²SCAN, whole hole": "0.00 0.00 0.00 0.00 0.00 0.02 0.06 0.13 0.25 0.44 0.66 0.82 0.91 0.94 0.85 0.80 0.74 0.66 0.65 0.68 0.67 0.65 0.62 0.60 0.64 0.65 0.63 0.57 0.49 0.45 0.46 0.47 0.44 0.42 0.41 0.41 0.40 0.44 0.49 0.50 0.46", "r²SCAN, half a hole": "0.00 0.00 0.00 0.00 0.02 0.05 0.10 0.17 0.28 0.42 0.56 0.71 0.91 0.99 0.97 0.91 0.84 0.81 0.79 0.78 0.73 0.71 0.71 0.73 0.78 0.80 0.76 0.68 0.61 0.59 0.59 0.58 0.54 0.52 0.49 0.46 0.47 0.53 0.58 0.57 0.51", "LAK, whole hole": "0.00 0.00 0.00 0.00 0.01 0.02 0.07 0.16 0.29 0.49 0.69 0.81 0.89 0.87 0.79 0.77 0.70 0.63 0.63 0.65 0.63 0.61 0.59 0.59 0.62 0.63 0.61 0.54 0.45 0.41 0.44 0.45 0.43 0.41 0.41 0.40 0.40 0.44 0.48 0.49 0.45"}, "peaks_in_eV_(and_Mb)": {"r²SCAN, whole hole": "534.3 (0.95), 540.5 (0.65), 547.4 (0.51)", "r²SCAN, half a hole": "534.5 (0.99), 540.4 (0.80), 547.1 (0.58)", "LAK, whole hole": "534.2 (0.90), 537.5 (0.65), 540.4 (0.63), 543.4 (0.45), 547.4 (0.49)"}, "edge_eV": {"r²SCAN, whole hole": 532.01, "r²SCAN, half a hole": 531.89, "LAK, whole hole": 531.87}, "mean_energy_eV": {"r²SCAN, whole hole": 539.05, "r²SCAN, half a hole": 539.27, "LAK, whole hole": 538.99}}, "absorption_with_the_defect": {"cross-section_in_Mb_at_every_0.5_eV_from_528_eV": {"r²SCAN, whole hole": "0.00 0.00 0.00 0.00 0.00 0.01 0.04 0.10 0.22 0.43 0.70 0.94 1.02 1.01 0.99 0.88 0.78 0.71 0.70 0.76 0.74 0.65 0.59 0.57 0.54 0.51 0.49 0.47 0.43 0.39 0.39 0.39 0.39 0.39 0.40 0.43 0.44 0.44 0.47 0.47 0.43", "r²SCAN, half a hole": "0.00 0.00 0.00 0.00 0.01 0.03 0.08 0.17 0.28 0.43 0.62 0.77 0.91 1.07 1.11 1.04 0.93 0.81 0.85 0.94 0.92 0.83 0.77 0.71 0.67 0.63 0.62 0.59 0.53 0.49 0.48 0.46 0.45 0.46 0.48 0.49 0.51 0.54 0.56 0.51 0.46", "LAK, whole hole": "0.00 0.00 0.00 0.00 0.00 0.02 0.06 0.13 0.28 0.52 0.76 0.94 0.97 0.96 0.92 0.82 0.75 0.70 0.70 0.73 0.69 0.59 0.55 0.54 0.51 0.49 0.47 0.45 0.40 0.37 0.37 0.37 0.37 0.37 0.40 0.42 0.42 0.42 0.46 0.46 0.42"}, "peaks_in_eV_(and_Mb)": {"r²SCAN, whole hole": "534.1 (1.02), 537.7 (0.77), 547.3 (0.48)", "r²SCAN, half a hole": "534.8 (1.12), 537.7 (0.94), 546.9 (0.56)", "LAK, whole hole": "533.9 (0.97), 537.5 (0.73), 547.3 (0.47)"}, "edge_eV": {"r²SCAN, whole hole": 532.1, "r²SCAN, half a hole": 531.89, "LAK, whole hole": 531.92}, "mean_energy_eV": {"r²SCAN, whole hole": 538.79, "r²SCAN, half a hole": 538.99, "LAK, whole hole": 538.69}}, "change_from_the_perfect_film_eV": {"edge": {"r²SCAN, whole hole": 0.09, "r²SCAN, half a hole": 0.0, "LAK, whole hole": 0.05}, "mean energy": {"r²SCAN, whole hole": -0.26, "r²SCAN, half a hole": -0.28, "LAK, whole hole": -0.3}}, "run_times": ["r²SCAN ground state, with core levels and field gradients, in VASP, 2 runs (149 to 150 atoms): 418 to 452 s each on 16 vCPUs (AMD EPYC, Intel Xeon).", "r²SCAN single point with a core hole, and its absorption at that density, in VASP, 2 runs (149 to 150 atoms): 1,224 to 1,471 s each on 16 vCPUs (AMD EPYC).", "r²SCAN single point with half a core hole, and its absorption at that density, in VASP, 2 runs (149 to 150 atoms): 1,309 to 1,865 s each on 16 vCPUs (AMD EPYC).", "LAK single point with a core hole, and its absorption at that density, in VASP, 2 runs (149 to 150 atoms): 1,257 to 1,629 s each on 16 vCPUs (Intel Xeon).", "LAK ground state, with core levels and field gradients, in VASP, 2 runs (149 to 150 atoms): 452 to 520 s each on 16 vCPUs (AMD EPYC, Intel Xeon)."]}